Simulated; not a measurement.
{"formula": "Ag2Al2Se3S", "space_group": "C2", "property": "point defect", "of": {"defect": "Se vacancy", "site": ["Se", "2a", 0, 0.7069, 0]}, "method": {"name": "DD-RSH-CAM supercell at one k-point, with the atoms held where r²SCAN left them after a search in PBEsol, and corrected for its size", "program": "VASP 6.6.1, with our DFT code for the band gap and the permittivities, and pydefect 0.10.1 for the correction", "known_error": "Seven anion vacancies' levels were 0.2 eV from measured ones on average."}, "notes": ["Only the nearest neighbours are listed, so longer bonds may be left out.", "The remaining notes are on the crystal's structure and ground state.", "r²SCAN puts Cu's and Ag's filled d levels too high, so such a compound's gap is typically 0.6 to 1.1 eV too narrow, and can close."], "values": {"host_band_gap_eV": 3.13, "stable_charges": [2, 0, -1], "transition_levels": [{"charges": "+2/0", "above_valence_band_eV": 1.41, "below_conduction_band_eV": 1.71}, {"charges": "0/-1", "above_valence_band_eV": 2.48, "below_conduction_band_eV": 0.64}]}, "structure": {"cell": {"a": 12.223, "b": 5.982, "c": 5.883, "beta": 118.28}, "sites": [["Ag", "4c", 0.1158, 0, 0.8415], ["Al", "4c", 0.1233, 0.489, 0.3775], ["Se", "2a", 0, 0.7069, 0], ["Se", "4c", 0.2539, 0.7348, 0.7204], ["S", "2b", 0, 0.296, 0.5]], "relaxed_in": "r²SCAN", "starting_structure": "a calculated one from the Open Quantum Materials Database"}, "ground_state": {"method": "r²SCAN", "program": "our DFT code", "energy_above_hull_meV_per_atom": 3, "magnetic_order": "none"}, "notes_on_the_results": {"notes": ["Charges from +2 to −2 were calculated, in a supercell of 48 atoms whose images lie 10.9 Å apart. There, at one mean-value k-point, away from Γ, VASP relaxed 16 defect structures with PBEsol, and then, with r²SCAN, the best at each charge that the defect held. A relaxation stops, often at its first step in the second functional, once it is predicted to gain under 4 meV more in the first or 8 meV in the second, and that gain is counted. One that runs out of steps may have up to 50 meV left. The size correction (after Kumagai and Oba) uses a static permittivity of 8.0 to 8.5 by axis. Of two sites it is on the one that is lowest at a charge of +2, by 0.03 eV in PBEsol. Its other charges were started only there, and on another site its levels may differ.", "VASP then ran DD-RSH-CAM on five of the defect's structures and on the perfect cell, with the atoms held. Those are the states that were stable in r²SCAN or might become so, and the hybrid hasn't tested any other charge. The valence-band top is the perfect cell's highest level, moved by r²SCAN's step from its k-point to the true top, and the gap of 3.1 eV is DD-RSH-CAM's by our DFT code. DD-RSH-CAM's share of exact exchange falls from 100% at short range to 17% at long range, which is the inverse of the crystal's electronic permittivity, and is half way between at 0.4 Å.", "As the Fermi level rises through the gap, the defect's charge goes from +2 to 0, then −1. (+2/0) lies 1.41 eV above the valence-band top and 1.71 eV below the conduction-band bottom. It takes more than one electron at once (negative U), and there the charge +1 lies 0.89 eV higher. (0/−1) lies 2.48 eV above the valence-band top and 0.64 eV below the conduction-band bottom.", "Counting from the valence-band top, the study from r²SCAN's energies, in HSE06's gap of 2.5 eV, has (+2/0) at 0.81 eV; (0/−1) at 2.08 eV. That puts (+2/0) 1.69 eV and (0/−1) 0.42 eV below HSE06's conduction-band bottom.", "At a charge of +2, one Al atom nearby moves 1.0 Å away from the site, and then has 1 S at 2.21 Å and 2 Se at 2.31 to 2.34 Å, while one other Al atom moves 1.0 Å away from the site. At a charge of 0, one Ag atom nearby moves 1.6 Å towards the site, and then has 1 Ag at 2.64 Å, 2 Se at 2.69 to 3.10 Å and 2 Al at 2.79 to 2.88 Å, while one other Ag atom moves 1.6 Å towards the site. At a charge of −1, with one unpaired electron and 71% of the atoms' spin on two Al, two Ag and two Se, one Ag atom nearby moves 1.7 Å towards the site, and then has 2 Al at 2.64 to 2.87 Å, 2 Ag at 2.65 to 3.31 Å and 2 Se at 2.74 to 3.16 Å, while one other Ag atom moves 1.6 Å towards the site."]}, "run_times": {"this_property": ["Our DFT code, r²SCAN DFPT permittivity and Born charges with their ground state (8 atoms, 75 k-points, further k-points of its own for the field's response): 77 s on 4 vCPUs (Intel Xeon 6975P-C).", "Our DFT code, RPA@r²SCAN dielectric matrix at one q-point with its ground state (8 atoms, 4 k-points, 790 empty bands, 150 eV screening cutoff): 17 s on 16 vCPUs (AMD EPYC).", "Our DFT code, DD-RSH-CAM single point (8 atoms, 60 k-points): 64 s on 16 vCPUs (AMD EPYC).", "Our DFT code, DD-RSH-CAM's screened stand-in single point with band energies (8 atoms, 60 k-points, bands at 3 k-points): 92 s on 16 vCPUs (AMD EPYC).", "Our DFT code, r²SCAN single point (8 atoms, 60 k-points): 11 s on 4 vCPUs (AMD EPYC).", "Our DFT code, HSE06 single point with band energies (8 atoms, 60 k-points, bands at 3 k-points): 76 s on 16 vCPUs (AMD EPYC).", "Our DFT code, r²SCAN single point with band energies (8 atoms, 5×5×5 k-mesh, bands at 4 k-points): 15 s on 4 vCPUs (AMD EPYC).", "Our DFT code, r²SCAN DFPT Γ-point phonons, permittivity and Born charges with their ground state (8 atoms, 75 k-points, further k-points of its own for the field's response): 47 s on 16 vCPUs (AMD EPYC).", "pydefect, finite-size charge corrections, 20 runs: 2 to 4 s each on 4 vCPUs, summing to 53 s.", "Its runs, timed or not, include those on the perfect crystal, and the semilocal search for the defect's structures."]}}